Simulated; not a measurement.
{"formula": "Ca2PdN", "space_group": "Cmcm", "property": "relaxed structure and formation energy", "method": {"name": "r²SCAN", "program": "dft", "known_error": "On compounds other than oxides and halides in our tests, it missed measured formation enthalpies by 0.06 eV per atom and volumes by 1.6% on average. Its competing phases and elements may have used any of our builds. Put on one zero, their energies agreed within 0.13 meV per atom in nine of ten, but about one magnetic run in fifty ended in another state."}, "notes": ["A learned potential took the relaxation's first steps, and DFT finished it. No distortion of lower symmetry was looked for, except any that an order of spins or orbitals brings, so the crystal may be unstable against one.", "The hull is built from a list of measured and predicted phases of these elements, in the same method. Most of those were relaxed by a learned potential and then loosely by DFT, which in a few left the potential's cell as it was.", "In our tests the cohesive energies of 22 transition metals missed by 0.4 eV per atom on average, and a compound carries its elements' errors in proportion.", "The states at the Fermi level are averaged over about 0.1 eV.", "A label such as Ca1 counts that element's sites, in the structure's order.", "The formation energy is relative to fcc Ca, fcc Pd (ferromagnetic in r²SCAN, unlike the real metal; the moments lower that metal by about 10 meV per Pd atom) and N₂ molecules.", "Our list of phases has no other structure of this formula, so none was compared."], "structure": {"cell": {"a": 3.512, "b": 17.788, "c": 4.846}, "sites": [["Ca", "4c", 0, 0.1009, 0.25], ["Ca", "4c", 0, 0.2852, 0.25], ["Pd", "4c", 0, 0.4658, 0.25], ["N", "4c", 0, 0.6917, 0.25]], "relaxed_in": "r²SCAN", "before_relaxation": {"source": "a calculated one from the Alexandria database", "space_group": "Cmcm", "cell": {"a": 3.519, "b": 18.018, "c": 4.902}, "sites": [["Ca", "4c", 0, 0.1019, 0.25], ["Ca", "4c", 0, 0.2853, 0.25], ["Pd", "4c", 0, 0.4652, 0.25], ["N", "4c", 0, 0.6925, 0.25]]}}, "values": {"formation_energy_eV_per_atom": -0.747, "energy_above_hull_meV_per_atom": 117, "cohesive_energy_eV_per_atom": 4.01, "band_gap_eV": 0.0, "states_at_fermi_level_per_eV_per_atom": 0.18, "unenhanced_sommerfeld_coefficient_mJ_per_K2_per_mol_of_atoms": 0.44, "density_g_per_cm3": 4.4, "volume_Å3_per_atom": 18.92, "magnetic_order": "none", "dimensions_of_bonding": 3, "is_polar": false, "nearest_neighbours_Å": {"Ca–N": 2.39, "Pd–Pd": 2.71}, "neighbours": {"Ca1": "2 N at 2.39 Å (95° apart) and 6 Pd (2 at 2.98 and 4 at 3.22 Å)", "Ca2": "4 N (2 at 2.42 and 2 at 2.46 Å) and 1 Pd at 3.21 Å [CaN₄, with angles of 93, 97 and 161°]", "Pd": "4 Pd (2 at 2.71 and 2 at 3.51 Å) and 7 Ca (2 at 2.98, 1 at 3.21 and 4 at 3.22 Å)", "N": "6 Ca (2 at 2.39, 2 at 2.42 and 2 at 2.46 Å) [NCa₆ octahedron, angles 83 to 96°]"}, "shortest_distances_of_other_pairs_Å": {"Ca–Ca": 3.24}, "lowest_mixture_of_other_formulas": [{"formula": "Ca3N2", "space_group": "Ia-3", "share_of_atoms": 0.625, "formation_energy_eV_per_atom": -0.953, "structure_is_from": "the Materials Project"}, {"formula": "CaPd2", "space_group": "Fd-3m", "share_of_atoms": 0.375, "formation_energy_eV_per_atom": -0.716, "structure_is_from": "the Materials Project"}], "energy_above_that_mixture_meV_per_atom": 117}, "notes_on_the_results": {"notes": ["Through its 2 N, Ca1 shares an edge with 1 Ca, and corners with 8 Ca (Ca–N–Ca 95 to 179°). Through its 4 N, Ca2 shares edges with 5 Ca, and corners with 10 Ca (Ca–N–Ca 93 to 179°). That count leaves out Pd.", "No moments survive from a start with parallel spins.", "Its electrons could fill whole bands, but these overlap the next by at least 1.27 eV."]}, "run_times": {"relaxation_and_ground_state": ["The learned potential PET-MAD, first guess at the structure, which DFT may not use (8 atoms): 18 s on 4 vCPUs (AMD EPYC).", "r²SCAN single point, 4 runs (8 atoms): from 9 s (200 k-points, light settings) to 23 s (560 k-points) on 4 vCPUs (Intel Xeon), summing to 62 s.", "r²SCAN relaxation (8 atoms, 336 k-points, 5 steps): 8 s on 16 vCPUs (AMD EPYC).", "r²SCAN single point with band energies (8 atoms, 336 k-points, bands at 264 k-points): 10 s on 16 vCPUs (Intel Xeon).", "Together these used 10 vCPU-minutes."]}}